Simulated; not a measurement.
{"formula": "CsEu2Cl5", "space_group": "I4/mcm", "property": "magnetic ground state among collinear orders", "method": {"name": "r²SCAN+rVV10", "program": "dft", "known_error": "On compounds whose moments are Eu's in our tests, it told rightly whether a magnet has a net moment or is an antiferromagnet in 40 of 65, gave a net moment to 25 of the 51 antiferromagnets, and gave moments to all 6 that have no magnetic order. Its competing phases and elements may have used any of our builds. Put on one zero, their energies agreed within 0.13 meV per atom in nine of ten, but about one magnetic run in fifty ended in another state."}, "notes": ["The moments are spins alone, and a site's is that within a sphere whose radius is about 0.4 of its atom's shortest bond.", "r²SCAN can make the volume of a compound of divalent Eu 5% too small.", "r²SCAN puts europium's filled 4f states too high, so the real gap may be much wider than r²SCAN's."], "caution": "Some of these results are doubtful; see the notes after them.", "values": {"magnetic_order": "ferromagnetic", "kind_of_order_is_decided_in_this_method": false, "net_moment_μB_per_formula_unit": 14.0, "magnetisation_T": 0.71, "site_moments_μB": {"Eu": 6.86}, "list_of_orders": [{"order": "parallel spins", "energy_meV_per_magnetic_atom": 0}, {"order": "spins opposed in none of the Eu–Eu pairs at 3.59 Å, none at 4.28 Å, none at 6.05 Å and all at 7.47 Å", "energy_meV_per_magnetic_atom": 0.0}, {"order": "spins opposed in none of the Eu–Eu pairs at 3.59 Å, half at 4.28 Å, all at 6.05 Å and half at 7.47 Å", "energy_meV_per_magnetic_atom": 0.9}, {"order": "spins opposed in none of the Eu–Eu pairs at 3.59 Å, all at 4.28 Å, none at 6.05 Å and none at 7.47 Å", "energy_meV_per_magnetic_atom": 1.7}]}, "structure": {"cell": {"a": 8.03, "c": 14.343}, "sites": [["Cs", "4a", 0, 0, 0.25], ["Eu", "8h", 0.1579, 0.6579, 0], ["Cl", "4c", 0, 0, 0], ["Cl", "16l", 0.146, 0.646, 0.3759]], "relaxed_in": "r²SCAN+rVV10", "starting_structure": "a calculated one, made by putting other elements into a structure from the Materials Project or the Crystallography Open Database and relaxing it with the learned potential PET-OMat"}, "ground_state": {"method": "r²SCAN+rVV10", "program": "dft", "energy_above_hull_meV_per_atom": 0}, "notes_on_the_results": {"notes": ["By their coarse meshes of k-points, the list's energies can be several meV off.", "The magnetic order is undecided, since the lowest states are too close to rank with confidence. One of them has opposed spins and no net moment, and the values are for another. The pairs that Cl bridges at over 140° are Eu–Cl–Eu at 6.05 Å (180°).", "This is the lowest state found from ten collinear starts. The list's distances and energies, per Eu, are from rougher runs with fewer k-points, on the structure relaxed from parallel spins. With the full k-points, and relaxed only where that promised a gain, the best other state lies within 0.1 meV per Eu of it. In the rougher runs, an opposed order at +1.7 meV per Eu has a gap in r²SCAN+rVV10 that is 0.23 eV wider than parallel spins'. The list leaves out further states, from +1.8 up."]}}